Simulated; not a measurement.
{"formula": "MgBeSn2As4", "space_group": "I-4", "property": "point defect", "of": {"defect": "Mg vacancy"}, "method": {"name": "r²SCAN+rVV10 supercell at one k-point, searched from several starting structures in PBEsol, corrected for its size, and set against HSE06's band edges", "program": "VASP 6.6.1, with our DFT code for the band edges and the permittivity, and pydefect 0.10.1 for the correction"}, "notes": ["Charges from +4 to −2 were calculated, in a supercell of 48 atoms whose images lie 10.9 Å apart. There, at one mean-value k-point, away from Γ, VASP relaxed 32 defect structures with PBEsol, and then, with r²SCAN+rVV10, the best at each charge that the defect held. A relaxation stops, often at its first step in the second functional, once it is predicted to gain under 4 meV more in the first or 8 meV in the second, and that gain is counted. One that runs out of steps may have up to 50 meV left. The size correction (after Kumagai and Oba) uses a static permittivity of 13.0 to 13.3 by axis.", "The remaining notes are on the crystal's structure and ground state.", "With spin–orbit coupling a gap in r²SCAN+rVV10 is usually too narrow, so it needn't be nearer the real one than the gap without."], "caution": "Some of these results are doubtful; see the notes after them.", "structure": {"cell": {"a": 5.787, "c": 11.729}, "sites": [["Mg", "2a", 0, 0, 0], ["Be", "2c", 0, 0.5, 0.25], ["Sn", "2b", 0, 0, 0.5], ["Sn", "2d", 0, 0.5, 0.75], ["As", "8g", 0.2217, 0.273, 0.1341]], "relaxed_in": "r²SCAN+rVV10", "starting_structure": "a calculated one from the Open Quantum Materials Database"}, "values": {"host_band_gap_eV": 1.27, "stable_charges": [2, 1, 0, -2], "transition_levels": [{"charges": "+2/+1", "above_valence_band_eV": 0.07, "below_conduction_band_eV": 1.2}, {"charges": "+1/0", "above_valence_band_eV": 0.25, "below_conduction_band_eV": 1.01}, {"charges": "0/-2", "above_valence_band_eV": 0.63, "below_conduction_band_eV": 0.64}], "formation_energy_with_fermi_level_at_valence_band_top_eV": {"+4": 2.34, "+3": 1.83, "+2": 1.44, "+1": 1.5, "0": 1.76, "-1": 2.6, "-2": 3.02}, "formation_energy_with_fermi_level_in_mid_gap_eV": 1.75, "growth_for_these_energies": {"favours_the_defect": "most", "chemical_potentials_from_elements_at_0_K_eV": {"Mg": -1.4}, "in_equilibrium_with": ["the phases into which the crystal would decompose, in its place", "solid MgSnAs₂ from the Materials Project", "solid SnAs from the Materials Project", "solid SnAs₃ (structure by analogy)"]}, "opposite_growth": {"chemical_potentials_from_elements_at_0_K_eV": {"Mg": -1.15}, "in_equilibrium_with": ["the phases into which the crystal would decompose, in its place", "elemental Sn", "solid MgSnAs₂ from the Materials Project", "solid Mg₃As₂ from the Materials Project"], "adds_to_formation_energy_eV": 0.25}, "unpaired_electrons": {"+2": 0, "+1": 1, "0": 0, "-2": 0}, "capture_of_a_carrier": {"charge_before": -1, "captures": "hole", "zero_phonon_line_eV": 0.84, "relaxation_energy_eV": 0.54, "mean_phonon_energy_meV": null, "huang_rhys_factor": null, "classical_barrier_to_nonradiative_capture_eV": null, "emission_peak_if_radiative_eV": null, "emission_width_at_300_K_eV": null}}, "ground_state": {"method": "r²SCAN+rVV10", "program": "our DFT code", "energy_above_hull_meV_per_atom": 23, "magnetic_order": "none"}, "notes_on_the_results": {"notes": ["Aligned by the mean electrostatic potential, HSE06's valence-band top lies 0.18 eV below r²SCAN+rVV10's, and its conduction-band bottom 0.17 eV above r²SCAN+rVV10's, whose gap is 0.91 eV with the supercell's settings. These values leave out spin–orbit coupling, which narrows the ground state's gap by 0.10 eV. Unless it is said below, a deep level stays put while those edges move, so its depth changes by that edge's shift.", "The level (0/−2) takes more than one electron at once (negative U), and there the charge −1 lies 0.21 eV higher.", "At a charge of −2, its 4 nearest As (at first 2.57 Å away) move about 0.3 Å inwards. At a charge of 0, one As atom nearby moves 2.0 Å, into the empty site, and then has 3 As at 2.54 to 2.81 Å and 1 Sn at 3.07 Å. At a charge of +1, with one unpaired electron and 51% of the atoms' spin on two Sn and one As, one As atom nearby moves 2.3 Å, into the empty site, and then has 3 As at 2.52 to 2.59 Å. At a charge of +2, one As atom nearby moves 2.5 Å, into the empty site, and then has 3 As at 2.50 to 2.53 Å.", "These energies put the crystal 23 meV per atom above its competing phases of other formulas, which is within the functional's error, so it is taken as level with them, which narrows the chemical potentials' range or fixes them.", "At a charge of −1 the defect can capture a hole from the valence-band top, which frees 0.84 eV. The atoms then rearrange, by 16.0 amu^½ Å in mass-weighted distance, and give 0.54 eV to phonons, so the emission peaks at 0.30 eV. Of that relaxation, 0.02 eV is the correction for the cell's size, mostly for the ions' polarisation beyond it. The motion and its forces are only those within the cell. An atom moves by 1.5 Å or more, so that distance is too long if a like site lies nearer. By the forces that set off that motion, the phonons' mean energy is 8 meV, and so the Huang–Rhys factor is 72. That makes the band 0.15 eV wide at half its height in the cold, and 0.40 eV at 300 K. The two states' parabolas cross 0.04 eV up, which is the classical barrier to capture without light. Any error in HSE06's gap passes into these energies. This capture is at the level (0/−1), 0.84 eV above the valence-band top and 0.43 eV below the conduction-band bottom. That isn't among the levels above, since the state at a charge of −1 misses being stable by 0.21 eV where it comes nearest. In that state, with one unpaired electron and 54% of the atoms' spin on two As, its 4 nearest As (at first 2.57 Å away) move about 0.25 Å inwards. One pair of parabolas doesn't describe so long a move, so the phonons' energy, the Huang–Rhys factor and the barrier can't be trusted. By these energies so much of what the capture frees goes to phonons that it would hardly give light, so its peak and width are only for information. In our tests in GaN, this method's emission peaks were 0.15 to 0.9 eV too low.", "At a charge of 0 or above, the vacancy's holes can bond the anions around it in many ways. So further starting structures brought those anions together, or moved one towards the empty site. The most promising new structures, if any, were also relaxed in r²SCAN+rVV10, and count where it finds them clearly lower. A still lower one isn't ruled out. That near the valence-band top, and at so high a charge, (+2/+1) may not lie in the gap at all, given the error of the correction for the cell's size.", "At a charge of +4 and +3, where it isn't stable, the last carriers may be the band's own, which only so small a cell holds near the defect. The level (+2/+1) lies inside r²SCAN's own valence band, and would leave the gap if it moved with that edge to HSE06's. The charge +1 is stable by only 0.09 eV, which is within this method's error, so it may not be stable at all. At a charge of 0, +1 and +2 it has in effect become As on Mg's site beside a vacancy of As. No barrier to that change was calculated, so a plain vacancy may persist, with other levels. Only the nearest neighbours are listed, so longer bonds may be left out.", "The remaining notes are on the crystal's structure and ground state.", "At its size, the gap in r²SCAN+rVV10 is typically 20 to 40% too narrow, by our tests, and can be under half the real one."], "on_the_method": {"known_error": "This sort of defect wasn't checked systematically, but donors' levels deeper than 0.1 eV were 0.4 eV from measured ones on average, and anion vacancies' 0.6 eV; formation energies were 0.5 eV off for Schottky and Frenkel pairs, nearly all in halides, and a like calculation of neutral oxygen vacancies was 0.8 eV off."}}, "run_times": {"this_property": ["Our DFT code, r²SCAN single point, 2 runs (8 atoms): 7 s (200 k-points) and 8 s (4×4×4 k-mesh) on 4 vCPUs.", "Our DFT code, r²SCAN single point with band energies, 2 runs (8 atoms, 128 k-points): 10 s (bands at 8 k-points) and 16 s (bands at 97 k-points) on 4 vCPUs.", "Our DFT code, HSE06 single point with band energies (8 atoms, 75 k-points, bands at 2 k-points): 49 s on 16 vCPUs (AMD EPYC).", "Our DFT code, r²SCAN single point with band energies (8 atoms, 5×5×5 k-mesh, bands at 4 k-points): 8 s on 4 vCPUs (Intel Xeon 6975P-C).", "Our DFT code, r²SCAN DFPT Γ-point phonons, permittivity and Born charges with their ground state (8 atoms, 128 k-points, 9×9×9 k-mesh for the density and further k-points of its own for the field's response): 9.2 min on 4 vCPUs (Intel Xeon Platinum 8259CL).", "pydefect, finite-size charge corrections, 33 runs: 2 to 3 s each on 4 vCPUs (AMD EPYC), summing to 80 s.", "Its runs, timed or not, include those on the perfect crystal, and any on an element, but not those behind its hull of competing phases."]}}